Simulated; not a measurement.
{"material": "Pm-3m LaPd₃(110) on Pm-3m FeRh(110)", "family": "joints between two conductors", "design": {"substrate": "FeRh", "film": "LaPd3", "fit": 1}, "method": "One abrupt interface between two stoichiometric slabs in vacuum, at 0 K, with the film strained to the substrate. Indices are on the axes of each space group's standard setting. Each crystal was relaxed beforehand in r²SCAN+rVV10 in VASP. The learned potential PET-MAD ranked its faces and endings, and with D3 chose the arrangement, and but for magnetic metals and some other magnets set the film's thinning and inner displacements and each slab's far face, which DFT holds as they are. r²SCAN+rVV10 in our DFT code (PAW, 480 eV, dipole correction) relaxed up to 6 Å on each side of the interface, and the same atoms of each slab alone, for up to three pairs of endings. The values are those of the pair with the highest work of separation less the cost of its two cuts, which is the potential's less what the bare slabs gain in DFT.", "check_against_measurements": {"summary": "The works were compared with published values for 30 pairs. The 6 pairs of solid elements, whose values rest on estimated surface energies, were 0.27 J/m² off (root mean square), but the 24 of a metal on a carbide, nitride or boride, mostly measured as liquid drops and then raised by 28% (the median by which the solid metals' calculated surface energies exceed their liquids' measured surface tensions), were 1.3 J/m² too high on average, and their differences hardly beat predicting none (1.15 against 1.26 J/m²). The work functions of 41 faces, nearly all of elements, were 0.31 eV off, and 0.11 eV too low on average. Works between other compounds, and the distance, are unchecked. About a fifth of the library was added after this comparison: most of its magnets, ordered alloys and semimetals, every crystal of over 24 atoms, and those with Pr, Nd or a noble gas.", "properties": {"work of separation": {"bar": "missed, with an error in a change of 1.18 J/m², against a bar of 0.45 and 1.44 for predicting no change", "least_change_taken_as_resolved": "1.45 J/m²"}, "contact potential": {"bar": "missed, with an error in a change of 0.41 eV, against a bar of 0.30 and 0.82 for predicting no change", "least_change_taken_as_resolved": "0.45 eV"}}}, "warnings": ["r²SCAN often makes a magnetic metal's moments too large, as it may FeRh's.", "Nothing tests how far the two crystals would react in time, or whether this interface could be grown. Other faces, endings or oxygen contents can give very different values."], "substrate": {"formula": "FeRh", "space_group": "Pm-3m", "lattice_lengths_A": [2.984, 2.984, 2.984], "face": "(110)", "cells_in_the_ending": 1, "outer_planes_before_relaxing": "FeRh, FeRh at 2.1 Å", "on_the_relaxed_bare_face": "each element's outermost atom lies at a depth of 0.0 Å for Fe and 0.2 Å for Rh", "bare_work_function_eV": 4.87}, "film": {"formula": "LaPd3", "space_group": "Pm-3m", "lattice_lengths_A": [4.184, 4.184, 4.184], "face": "(110)", "cells_in_the_ending": 1, "outer_planes_before_relaxing": "Pd₂, LaPd at 1.5 Å, Pd₂ at 3.0 Å", "on_the_relaxed_bare_face": "each element's outermost atom lies at a depth of 0.0 Å for Pd and 1.1 Å for La", "note": "The lattice lengths are the unstrained crystal's, and the bare levels the strained film's.", "bare_work_function_eV": 4.21}, "fit": "1 cell of LaPd₃(110) on 2 of FeRh(110), with [001] along [1-10], in 25.2 Å² and 40 atoms; the film is strained by +0.9% and +0.9% in the plane and −0.6% along its normal", "values": {"work_of_separation_J_per_m2": 3.6, "shortest_distance_across_A": 2.47, "contact_potential_eV": -0.65}, "standard_errors": {}, "definitions": {"work_of_separation_J_per_m2": "The energy to part the interface into two relaxed slabs, with the film still strained.", "shortest_distance_across_A": "The shortest distance between an atom of the substrate and one of the film.", "contact_potential_eV": "The film's work function less the substrate's, on the bare faces that join."}, "search": ["the learned potential PET-MAD, with D3's dispersion, relaxed 30 placings of 3 pairs of endings, and has a work of separation of 3.97 J/m² for this one", "FeRh ends, before relaxing and in one cell of its face, in FeRh, FeRh at 2.1 Å", "LaPd₃ ends, before relaxing and in one cell of its face, in Pd₂, LaPd at 1.5 Å, Pd₂ at 3.0 Å", "the potential has no spin, and was given V in place of Fe", "in the search, magnetic FeRh kept its bulk's structure throughout"], "other_endings": ["in the same DFT with LaPd₃ ending in Pd, LaPd at 1.5 Å, Pd₂ at 3.0 Å (the cut goes through a plane of Pd₂, and leaves it partly filled, with Pd), which ranks 0.59 J/m² behind: contact potential −1.36 eV and work of separation 3.00 J/m², with a bare work function of 3.51 eV for LaPd₃ and Pd–Fe nearest across (its joined cell's furthest atom, of Pd, moved 0.94 Å)", "in the same DFT with LaPd₃ ending in LaPd, Pd₂ at 1.5 Å, LaPd at 3.0 Å, which ranks 0.99 J/m² behind: contact potential −2.15 eV and work of separation 2.61 J/m², with a bare work function of 2.72 eV for LaPd₃ and Pd–Fe nearest across (its joined cell's furthest atom, of Pd, moved 2.15 Å; less sure, for a rearranged joined cell)"], "bonding": "shortest distance across 2.47 Å (Pd–Fe, the film's atom first); contacts within 1.17 times their covalent radii and 0.7 Å of both atoms' shortest: Pd–Fe 15.9 per nm² at 2.47–2.52 Å, Pd–Rh 15.9 per nm² at 2.91 Å, La–Rh 7.9 per nm² at 3.51 Å", "magnetism": ["bulk FeRh is ferromagnetic, with 3.4 µB on Fe and 1.1 µB on Rh and 4.4 µB for each formula unit, which came lowest from 4 collinear starts in VASP's r²SCAN before it was relaxed, by 55 meV for each magnetic atom; longer and non-collinear orders weren't tried, and the real crystal's may differ", "in our DFT code's spheres, which differ from VASP's, its magnetic atoms nearest the interface have 3.4 µB on Fe, against 3.4 µB on Fe at the bare face; inside the slab they have 3.4 µB on Fe", "with spins started as in the bulk, the joined cell has 53.3 µB, and its parts 52.4"], "moments_of_the_structures_atoms_bohr_magnetons": [3.46, 1.03, 3.45, 1.1, 3.44, 1.1, 3.44, 1.11, 3.44, 1.1, 3.4, 1.03, 3.46, 1.03, 3.45, 1.1, 3.44, 1.1, 3.44, 1.11, 3.44, 1.1, 3.41, 1.03, 0.0, 0.0, 0.0, 0.0, 0.0, 0.0, 0.0, 0.0, -0.0, 0.01, 0.01, 0.01, -0.03, 0.05, 0.22, 0.22], "structure": {"cell_A": [[0.0, 4.221, 0.0], [-5.969, 0.0, 0.0], [0.0, 0.0, 35.84]], "symbols": "Fe Rh Fe Rh Fe Rh Fe Rh Fe Rh Fe Rh Fe Rh Fe Rh Fe Rh Fe Rh Fe Rh Fe Rh La Pd Pd Pd La Pd Pd Pd La Pd Pd Pd La Pd Pd Pd", "substrate_atoms": 24, "positions_from_the_learned_potential_A": [[-2.98, 2.11, 6.59], [-1.49, 0.0, 6.59], [-2.98, 0.0, 8.7], [-1.49, 2.11, 8.7], [-2.98, 2.11, 10.81], [-1.49, 0.0, 10.81], [-2.98, 0.0, 12.92], [-1.49, 2.11, 12.92], [-2.98, 2.11, 15.03], [-1.49, 0.0, 15.03], [-2.98, 0.0, 17.14], [-1.49, 2.11, 17.14], [0.0, 2.11, 6.59], [-4.48, 0.0, 6.59], [0.0, 0.0, 8.7], [-4.48, 2.11, 8.7], [0.0, 2.11, 10.81], [-4.48, 0.0, 10.81], [0.0, 0.0, 12.92], [-4.48, 2.11, 12.92], [0.0, 2.11, 15.03], [-4.48, 0.0, 15.03], [0.0, 0.0, 17.14], [-4.48, 2.11, 17.14], [-2.98, 2.12, 29.25], [-5.97, 2.11, 29.03], [-1.54, 0.0, 27.84], [-4.42, 0.01, 27.85], [-5.97, 2.11, 26.26], [-2.98, 2.11, 26.37], [-4.47, 0.0, 24.84], [-1.5, 0.01, 24.83], [-2.98, 2.12, 23.35], [-5.97, 2.11, 23.36], [-1.48, 0.01, 21.95], [-4.49, 0.0, 21.95], [-5.97, 2.11, 20.4], [-2.98, 2.11, 20.38], [-4.36, 0.0, 19.16], [-1.61, 0.0, 19.16]], "relaxed_positions_A": [[-2.98, 2.11, 6.59], [-1.49, 0.0, 6.59], [-2.98, 0.0, 8.7], [-1.49, 2.11, 8.7], [-2.98, 2.11, 10.81], [-1.49, 0.0, 10.81], [-2.98, 0.0, 12.92], [-1.49, 2.11, 12.92], [-2.98, 2.11, 15.06], [-1.48, 0.0, 15.01], [-2.98, -0.0, 17.04], [-1.49, 2.11, 17.1], [0.0, 2.11, 6.59], [-4.48, 0.0, 6.59], [0.0, 0.0, 8.7], [-4.48, 2.11, 8.7], [0.0, 2.11, 10.81], [-4.48, 0.0, 10.81], [-0.0, 0.0, 12.91], [-4.48, 2.11, 12.92], [-0.0, 2.11, 15.08], [-4.49, 0.0, 15.01], [0.0, -0.0, 17.2], [-4.48, 2.11, 17.1], [-2.98, 2.11, 29.18], [-5.97, 2.11, 28.96], [-1.55, -0.0, 27.77], [-4.42, -0.0, 27.78], [-5.97, 2.11, 26.19], [-2.98, 2.11, 26.3], [-4.47, -0.0, 24.77], [-1.5, -0.0, 24.76], [-2.98, 2.11, 23.28], [-5.97, 2.11, 23.3], [-1.46, -0.0, 21.87], [-4.51, -0.0, 21.87], [-5.97, 2.11, 20.28], [-2.98, 2.11, 20.33], [-4.32, -0.0, 19.1], [-1.64, -0.0, 19.1]], "largest_force_eV_per_A": 0.074}, "notes_on_the_results": {"warnings": ["Real FeRh is ferromagnetic only above about 370 K, and an antiferromagnet below that (Barton et al., Sci. Rep. 7, 44397)."]}, "run_times": ["structure search with the learned potential PET-MAD and D3 (40 atoms): 78 s on 16 vCPUs (Intel Xeon).", "r²SCAN+rVV10 relaxation of a slab in our DFT code, 7 runs (16 to 40 atoms): 22 to 684 s each on 16 vCPUs (AMD EPYC, Intel Xeon).", "r²SCAN+rVV10 single point of a slab in our DFT code, 7 runs (16 to 40 atoms): 23 to 303 s each on 16 vCPUs (AMD EPYC, Intel Xeon)."]}